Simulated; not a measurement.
{"formula": "Zn2SnSiAs4", "space_group": "I-4", "property": "relaxed structure and formation energy", "method": {"name": "r²SCAN", "program": "dft", "known_error": "On compounds other than oxides and halides in our tests, it missed measured formation enthalpies by 0.06 eV per atom and volumes by 1.6% on average. Its competing phases and elements may have used one too. Put on one zero, their energies agreed within 0.13 meV per atom in nine of ten, but about one magnetic run in fifty ended in another state."}, "notes": ["A learned potential took the relaxation's first steps, and DFT finished it. No distortion of lower symmetry was looked for, except any that an order of spins or orbitals brings, so the crystal may be unstable against one.", "The values with spin–orbit coupling rest on a further run, with no atom moved. All the others leave it out.", "The hull is built from a list of measured and predicted phases of these elements, in the same method. Most of those were relaxed by a learned potential and then loosely by DFT, which in a few left the potential's cell as it was.", "A label such as Zn1 counts that element's sites, in the structure's order.", "Our list of phases has no other structure of this formula, so none was compared."], "values": {"formation_energy_eV_per_atom": -0.263, "energy_above_hull_meV_per_atom": 7, "cohesive_energy_eV_per_atom": 3.06, "band_gap_eV": 0.98, "gap_is_direct": true, "least_direct_gap_eV": 0.98, "density_g_per_cm3": 5.14, "volume_Å3_per_atom": 23.32, "magnetic_order": "none", "formation_energy_with_spin_orbit_eV_per_atom": -0.262, "band_gap_with_spin_orbit_eV": 0.88, "least_direct_gap_with_spin_orbit_eV": 0.88, "dimensions_of_bonding": 3, "is_polar": false, "nearest_neighbours_Å": {"Si–As": 2.37, "Zn–As": 2.45, "Sn–As": 2.61}, "neighbours": {"Zn1": "4 As at 2.45 Å [ZnAs₄ tetrahedron, angles 104 to 112°]", "Zn2": "4 As at 2.48 Å [ZnAs₄ tetrahedron, angles 107 to 115°]", "Sn": "4 As at 2.61 Å [SnAs₄ tetrahedron]", "Si": "4 As at 2.37 Å [SiAs₄ tetrahedron]", "As": "1 Si at 2.37 Å, 2 Zn at 2.45 and 2.48 Å and 1 Sn at 2.61 Å"}, "lowest_mixture_of_other_formulas": [{"formula": "ZnSiAs2", "space_group": "I-42d", "share_of_atoms": 0.5, "formation_energy_eV_per_atom": -0.279, "structure_is_from": "the Materials Project"}, {"formula": "ZnSnAs2", "space_group": "I-42d", "share_of_atoms": 0.5, "formation_energy_eV_per_atom": -0.261, "structure_is_from": "the Materials Project"}], "energy_above_that_mixture_meV_per_atom": 7}, "structure": {"cell": {"a": 5.733, "c": 11.356}, "sites": [["Zn", "2a", 0, 0, 0], ["Zn", "2c", 0, 0.5, 0.25], ["Sn", "2b", 0, 0, 0.5], ["Si", "2d", 0, 0.5, 0.75], ["As", "8g", 0.2297, 0.2454, 0.8672]], "relaxed_in": "r²SCAN", "before_relaxation": {"source": "a calculated one from the Open Quantum Materials Database", "space_group": "I-4", "cell": {"a": 5.804, "c": 11.458}, "sites": [["Zn", "2a", 0, 0, 0], ["Zn", "2c", 0, 0.5, 0.25], ["Sn", "2b", 0, 0, 0.5], ["Si", "2d", 0, 0.5, 0.75], ["As", "8g", 0.2296, 0.2451, 0.8671]]}}, "notes_on_the_results": {"notes": ["Through its 4 As, each Zn shares corners with 4 Zn (Zn–As–Zn 110°), 4 Sn and 4 Si. Through its 4 As, Sn shares corners with 8 Zn and 4 Si. Through its 4 As, Si shares corners with 8 Zn and 4 Sn.", "The formation energy is relative to hcp Zn, grey Sn, diamond Si and black As (not its usual form).", "No moments survive from a start with parallel spins.", "The band gap is direct, at Γ.", "At its size, the gap in r²SCAN is typically 20 to 40% too narrow, by our tests, and can be under half the real one."]}, "run_times": {"relaxation_and_ground_state": ["The learned potential PET-MAD, first guess at the structure, which DFT may not use (8 atoms): 14 s on 4 vCPUs (AMD EPYC).", "r²SCAN single point, 4 runs (8 atoms): from 4 s (75 k-points) to 19 s (256 k-points) on 4 vCPUs (AMD EPYC), summing to 45 s.", "r²SCAN relaxation (8 atoms, 5×5×5 k-mesh, 5 steps): 10 s on 4 vCPUs (AMD EPYC).", "r²SCAN single point with band energies, 2 runs (8 atoms, 128 k-points): 5 s (bands at 3 k-points) and 12 s (bands at 97 k-points) on 4 vCPUs (AMD EPYC).", "r²SCAN+SOC single point with band energies (8 atoms, 75 k-points, bands at 8 k-points): 6 s on 16 vCPUs (AMD EPYC).", "Together these used 7.3 vCPU-minutes."]}}